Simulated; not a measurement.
{"series": "interstitial O in a stack of amorphous HfO₂ on amorphous InGaZn₄O₇, by its depth at interface 2, amorphous InGaZn₄O₇ over amorphous HfO₂", "what_changes": "its depth, and with it the local bonds and strain, and the potential of any built-in field, which in a glass is an accident of this small cell", "about": "These values are gathered from the members' own records, and the series may have further members that aren't given here. A pair of members is compared in the methods that have both. The methods disagree on it if two put it in opposite orders, each by more than any stated margin, and it's otherwise too close to tell if one is within that margin. Signs are counted likewise. A percentage is null where the mean size is within the margin. Agreement between methods doesn't show that they're right.", "quantities": [{"quantity": "the formation energy of charge +2, in eV, with atoms exchanged with their elements and the Fermi level at the valence edge of amorphous InGaZn₄O₇", "methods_and_checks": ["Plane-wave PAW DFT, with waves that fade out about a cutoff of 510 eV and end at 561, the one k-point (¼, ¼, ¼) and 0.01 eV of Gaussian smearing. The meta-GGA r²SCAN and the screened hybrid HSE06 each relaxed all the atoms, at a fixed lattice. Each cell is a periodic stack of 200 to 350 atoms or so, and a charge's images are corrected for in a model of layered dielectrics. Each charge has the lowest form that a search found near that site with the charge kept at the defect. Where a level lies outside the stack's gap, one of its charges is only metastable, and may lie several eV over a form that gives its carrier to the bands. A layer's band edges are calculated apart, in the same functional on a k-mesh, and lined up by the potential at its inner atoms. They are the bulk material's, and lack a thin layer's confinement, though a monolayer's are those of the lone sheet. A crystal's have r²SCAN's shift from spin–orbit coupling, which nothing else has, and a glass's lie in the tails of its bands. Against 10 measured levels of dangling bonds at Si and SiC under SiO₂, HSE06 was 0.58 eV off on average (28% of the gap). That failed our check, as it did no better between like cases than predicting no change. On Si its +1/0 levels were on average 0.31 eV too low (28%), and its 0/−1 levels 0.13 eV too high (12%). On SiC those of a C adatom over a second-layer C, which may not be the measured centre, were 2.01 eV too high (62%). Against 46 measured levels of main-group defects in bulk crystals, placed in the middle of such stacks' channels, HSE06 gave a value for 43, and was 0.13 eV off on average (7% of the gap). That missed our marks, but beat predicting no change between like cases. Against 24 measured levels of transition metals placed likewise, HSE06 was 0.18 eV off on average (13% of the gap). That passed our check. Against 9 measured levels in insulators, which are less surely assigned, HSE06 gave a value for 7, and was 0.54 eV off on average (8% of the insulator's calculated gap), mostly too low. That missed our marks, but beat predicting no change between like cases. Against 36 measured valence offsets at insulators, HSE06 was 0.73 eV off on average (36% of their size), mostly too low. That missed our marks, but beat predicting no change between like cases. HSE06's isotropic hyperfine couplings were a median of 22% from 9 measured ones. That missed our marks, but beat predicting no change between like cases."], "members": [{"member": "2.3 Å into the amorphous HfO₂ from interface 1, amorphous InGaZn₄O₇ under amorphous HfO₂ (started beside O72)", "note": "Its own record counts from the other face of amorphous InGaZn₄O₇, whose edge differs by +0.03 eV in HSE06. In HSE06 these atoms have left their sites in the clean stack, by up to 1.6 Å: in charge −1 and −2, O77. The energies and levels of such a charge include that rearrangement. In charge +1 the atoms ended in different forms in HSE06 and r²SCAN, so part of their difference is one of structure. In HSE06's charge +2 two separate pairs of anions have bonded to each other (O77–O210 and O184–O264). A neutral interstitial makes one such peroxide, and the second takes the two holes. A level that makes it may be the stack's own, and the search reaches it beside only some defects. In HSE06's charge +2, 0, −1 and −2 the added atom has displaced one of the stack's own, which leaves O77 as the interstitial. A cell of twice the area moves HSE06's energy of charge −1 by +0.30 eV, so the values aren't converged to better than that. In HSE06's charge −2 the atoms that have moved or rebonded reach nearly or right across the cell, so that form may need its own periodic images. ", "HSE06": -1.82, "r²SCAN": -0.08}, {"member": "0.1 Å into the amorphous HfO₂ from interface 2, amorphous InGaZn₄O₇ over amorphous HfO₂ (started beside O249)", "note": "A cell of twice the area moves HSE06's energy of charge −2 by +0.15 eV, so the values aren't converged to better than that.", "r²SCAN": 0.33}, {"member": "0.3 Å into the amorphous InGaZn₄O₇ from interface 2, amorphous InGaZn₄O₇ over amorphous HfO₂ (started beside O257)", "note": "In HSE06's charge −1 the added atom has displaced one of the stack's own, which leaves O126 as the interstitial. In HSE06's charge −2 the added atom has pushed one of the stack's own over 2 Å away. The place given is the added atom's, and the trap may lie several Å from it. A cell of twice the area moves HSE06's energy of charge −2 by +0.18 eV, so the values aren't converged to better than that.", "HSE06": -1.93, "HISS": -2.68}, {"member": "0.3 Å into the amorphous InGaZn₄O₇ from interface 2, amorphous InGaZn₄O₇ over amorphous HfO₂ (started beside O108)", "note": "In charge −1 the atoms ended in different forms in HSE06 and r²SCAN, so part of their difference is one of structure. In HSE06's charge −1 and −2 the added atom has displaced one of the stack's own, which leaves O257 as the interstitial. ", "HSE06": -1.93, "HISS": -2.68}, {"member": "1.1 Å into the amorphous InGaZn₄O₇ from interface 2, amorphous InGaZn₄O₇ over amorphous HfO₂ (started beside O188)", "note": "In HSE06 these atoms have left their sites in the clean stack, by up to 1.6 Å: in charge −2, O120. The energies and levels of such a charge include that rearrangement. In HSE06's charge 0 the added atom has pushed one of the stack's own over 2 Å away. The place given is the added atom's, and the trap may lie several Å from it. In HSE06's charge −1 and −2 the atoms that have moved or rebonded reach nearly or right across the cell, so that form may need its own periodic images. ", "r²SCAN": 0.33}, {"member": "1.6 Å into the amorphous InGaZn₄O₇ from interface 2, amorphous InGaZn₄O₇ over amorphous HfO₂ (started beside O209)", "note": "In HSE06 these atoms have left their sites in the clean stack, by up to 1.9 Å: in charge +2 and +1, Zn45; in charge −1 and −2, O231. The energies and levels of such a charge include that rearrangement. In HSE06's charge +2 the stack has rebonded well beyond the defect, and an atom over 5 Å away has moved by over 1 Å. Its energy and levels include that rearrangement. In HSE06's charge 0 the added atom has pushed one of the stack's own over 2 Å away. The place given is the added atom's, and the trap may lie several Å from it. A cell of twice the area moves HSE06's energy of charge +2 by +0.17 eV, so the values aren't converged to better than that. In HSE06's charge 0, −1 and −2 the atoms that have moved or rebonded reach nearly or right across the cell, so that form may need its own periodic images. ", "HISS": -2.37}, {"member": "3.7 Å into the amorphous InGaZn₄O₇ from interface 2, amorphous InGaZn₄O₇ over amorphous HfO₂ (started beside O193)", "note": "A cell of twice the area moves HSE06's energy of charge +2 by +0.35 eV and +1 by +0.19 eV, so the values aren't converged to better than that.", "r²SCAN": 0.17}]}, {"quantity": "the level +2/0, in eV over the valence edge of amorphous InGaZn₄O₇", "methods_and_checks": ["Plane-wave PAW DFT, with waves that fade out about a cutoff of 510 eV and end at 561, the one k-point (¼, ¼, ¼) and 0.01 eV of Gaussian smearing. The meta-GGA r²SCAN and the screened hybrid HSE06 each relaxed all the atoms, at a fixed lattice. Each cell is a periodic stack of 200 to 350 atoms or so, and a charge's images are corrected for in a model of layered dielectrics. Each charge has the lowest form that a search found near that site with the charge kept at the defect. Where a level lies outside the stack's gap, one of its charges is only metastable, and may lie several eV over a form that gives its carrier to the bands. A layer's band edges are calculated apart, in the same functional on a k-mesh, and lined up by the potential at its inner atoms. They are the bulk material's, and lack a thin layer's confinement, though a monolayer's are those of the lone sheet. A crystal's have r²SCAN's shift from spin–orbit coupling, which nothing else has, and a glass's lie in the tails of its bands. Against 10 measured levels of dangling bonds at Si and SiC under SiO₂, HSE06 was 0.58 eV off on average (28% of the gap). That failed our check, as it did no better between like cases than predicting no change. On Si its +1/0 levels were on average 0.31 eV too low (28%), and its 0/−1 levels 0.13 eV too high (12%). On SiC those of a C adatom over a second-layer C, which may not be the measured centre, were 2.01 eV too high (62%). Against 46 measured levels of main-group defects in bulk crystals, placed in the middle of such stacks' channels, HSE06 gave a value for 43, and was 0.13 eV off on average (7% of the gap). That missed our marks, but beat predicting no change between like cases. Against 24 measured levels of transition metals placed likewise, HSE06 was 0.18 eV off on average (13% of the gap). That passed our check. Against 9 measured levels in insulators, which are less surely assigned, HSE06 gave a value for 7, and was 0.54 eV off on average (8% of the insulator's calculated gap), mostly too low. That missed our marks, but beat predicting no change between like cases. Against 36 measured valence offsets at insulators, HSE06 was 0.73 eV off on average (36% of their size), mostly too low. That missed our marks, but beat predicting no change between like cases. HSE06's isotropic hyperfine couplings were a median of 22% from 9 measured ones. That missed our marks, but beat predicting no change between like cases."], "members": [{"member": "in charge +2, 2.3 Å into the amorphous HfO₂ from interface 1, amorphous InGaZn₄O₇ under amorphous HfO₂; in charge 0, 2.4 Å into the amorphous HfO₂ from interface 1, amorphous InGaZn₄O₇ under amorphous HfO₂ (started beside O72)", "note": "Its own record counts from the other face of amorphous InGaZn₄O₇, whose edge differs by +0.03 eV in HSE06. In HSE06 these atoms have left their sites in the clean stack, by up to 1.6 Å: in charge −1 and −2, O77. The energies and levels of such a charge include that rearrangement. In charge +1 the atoms ended in different forms in HSE06 and r²SCAN, so part of their difference is one of structure. In HSE06's charge +2 two separate pairs of anions have bonded to each other (O77–O210 and O184–O264). A neutral interstitial makes one such peroxide, and the second takes the two holes. A level that makes it may be the stack's own, and the search reaches it beside only some defects. In HSE06's charge +2, 0, −1 and −2 the added atom has displaced one of the stack's own, which leaves O77 as the interstitial. A cell of twice the area moves HSE06's energy of charge −1 by +0.30 eV, so the values aren't converged to better than that. In HSE06's charge −2 the atoms that have moved or rebonded reach nearly or right across the cell, so that form may need its own periodic images. ", "HSE06": 1.21, "HISS": 1.69, "TASK": 0.01, "r²SCAN": 0.25}, {"member": "in charge +2, 1.1 Å into the amorphous InGaZn₄O₇ from interface 2, amorphous InGaZn₄O₇ over amorphous HfO₂; in charge 0, 1.0 Å into the amorphous InGaZn₄O₇ from interface 2, amorphous InGaZn₄O₇ over amorphous HfO₂ (started beside O188)", "note": "In HSE06 these atoms have left their sites in the clean stack, by up to 1.6 Å: in charge −2, O120. The energies and levels of such a charge include that rearrangement. In HSE06's charge 0 the added atom has pushed one of the stack's own over 2 Å away. The place given is the added atom's, and the trap may lie several Å from it. In HSE06's charge −1 and −2 the atoms that have moved or rebonded reach nearly or right across the cell, so that form may need its own periodic images. ", "HISS": 1.42, "TASK": 0.07, "r²SCAN": 0.15}]}, {"quantity": "the formation energy of charge 0, in eV, with atoms exchanged with their elements", "methods_and_checks": ["Plane-wave PAW DFT, with waves that fade out about a cutoff of 510 eV and end at 561, the one k-point (¼, ¼, ¼) and 0.01 eV of Gaussian smearing. The meta-GGA r²SCAN and the screened hybrid HSE06 each relaxed all the atoms, at a fixed lattice. Each cell is a periodic stack of 200 to 350 atoms or so, and a charge's images are corrected for in a model of layered dielectrics. Each charge has the lowest form that a search found near that site with the charge kept at the defect. Where a level lies outside the stack's gap, one of its charges is only metastable, and may lie several eV over a form that gives its carrier to the bands. A layer's band edges are calculated apart, in the same functional on a k-mesh, and lined up by the potential at its inner atoms. They are the bulk material's, and lack a thin layer's confinement, though a monolayer's are those of the lone sheet. A crystal's have r²SCAN's shift from spin–orbit coupling, which nothing else has, and a glass's lie in the tails of its bands. Against 10 measured levels of dangling bonds at Si and SiC under SiO₂, HSE06 was 0.58 eV off on average (28% of the gap). That failed our check, as it did no better between like cases than predicting no change. On Si its +1/0 levels were on average 0.31 eV too low (28%), and its 0/−1 levels 0.13 eV too high (12%). On SiC those of a C adatom over a second-layer C, which may not be the measured centre, were 2.01 eV too high (62%). Against 46 measured levels of main-group defects in bulk crystals, placed in the middle of such stacks' channels, HSE06 gave a value for 43, and was 0.13 eV off on average (7% of the gap). That missed our marks, but beat predicting no change between like cases. Against 24 measured levels of transition metals placed likewise, HSE06 was 0.18 eV off on average (13% of the gap). That passed our check. Against 9 measured levels in insulators, which are less surely assigned, HSE06 gave a value for 7, and was 0.54 eV off on average (8% of the insulator's calculated gap), mostly too low. That missed our marks, but beat predicting no change between like cases. Against 36 measured valence offsets at insulators, HSE06 was 0.73 eV off on average (36% of their size), mostly too low. That missed our marks, but beat predicting no change between like cases. HSE06's isotropic hyperfine couplings were a median of 22% from 9 measured ones. That missed our marks, but beat predicting no change between like cases."], "members": [{"member": "2.4 Å into the amorphous HfO₂ from interface 1, amorphous InGaZn₄O₇ under amorphous HfO₂ (started beside O72)", "note": "Its own record counts from the other face of amorphous InGaZn₄O₇, whose edge differs by +0.03 eV in HSE06. In HSE06 these atoms have left their sites in the clean stack, by up to 1.6 Å: in charge −1 and −2, O77. The energies and levels of such a charge include that rearrangement. In charge +1 the atoms ended in different forms in HSE06 and r²SCAN, so part of their difference is one of structure. In HSE06's charge +2 two separate pairs of anions have bonded to each other (O77–O210 and O184–O264). A neutral interstitial makes one such peroxide, and the second takes the two holes. A level that makes it may be the stack's own, and the search reaches it beside only some defects. In HSE06's charge +2, 0, −1 and −2 the added atom has displaced one of the stack's own, which leaves O77 as the interstitial. A cell of twice the area moves HSE06's energy of charge −1 by +0.30 eV, so the values aren't converged to better than that. In HSE06's charge −2 the atoms that have moved or rebonded reach nearly or right across the cell, so that form may need its own periodic images. ", "HSE06": 0.6, "HISS": 0.5, "r²SCAN": 0.41}, {"member": "1.6 Å into the amorphous HfO₂ from interface 2, amorphous InGaZn₄O₇ over amorphous HfO₂ (started beside O108)", "note": "In charge −1 the atoms ended in different forms in HSE06 and r²SCAN, so part of their difference is one of structure. In HSE06's charge −1 and −2 the added atom has displaced one of the stack's own, which leaves O257 as the interstitial. ", "r²SCAN": 0.8}, {"member": "0.3 Å into the amorphous HfO₂ from interface 2, amorphous InGaZn₄O₇ over amorphous HfO₂ (started beside O209)", "note": "In HSE06 these atoms have left their sites in the clean stack, by up to 1.9 Å: in charge +2 and +1, Zn45; in charge −1 and −2, O231. The energies and levels of such a charge include that rearrangement. In HSE06's charge +2 the stack has rebonded well beyond the defect, and an atom over 5 Å away has moved by over 1 Å. Its energy and levels include that rearrangement. In HSE06's charge 0 the added atom has pushed one of the stack's own over 2 Å away. The place given is the added atom's, and the trap may lie several Å from it. A cell of twice the area moves HSE06's energy of charge +2 by +0.17 eV, so the values aren't converged to better than that. In HSE06's charge 0, −1 and −2 the atoms that have moved or rebonded reach nearly or right across the cell, so that form may need its own periodic images. ", "r²SCAN": 0.7}, {"member": "0.1 Å into the amorphous HfO₂ from interface 2, amorphous InGaZn₄O₇ over amorphous HfO₂ (started beside O257)", "note": "In HSE06's charge −1 the added atom has displaced one of the stack's own, which leaves O126 as the interstitial. In HSE06's charge −2 the added atom has pushed one of the stack's own over 2 Å away. The place given is the added atom's, and the trap may lie several Å from it. A cell of twice the area moves HSE06's energy of charge −2 by +0.18 eV, so the values aren't converged to better than that.", "HSE06": 0.74}, {"member": "0.1 Å into the amorphous InGaZn₄O₇ from interface 2, amorphous InGaZn₄O₇ over amorphous HfO₂ (started beside O249)", "note": "A cell of twice the area moves HSE06's energy of charge −2 by +0.15 eV, so the values aren't converged to better than that.", "HSE06": 0.74}, {"member": "1.0 Å into the amorphous InGaZn₄O₇ from interface 2, amorphous InGaZn₄O₇ over amorphous HfO₂ (started beside O188)", "note": "In HSE06 these atoms have left their sites in the clean stack, by up to 1.6 Å: in charge −2, O120. The energies and levels of such a charge include that rearrangement. In HSE06's charge 0 the added atom has pushed one of the stack's own over 2 Å away. The place given is the added atom's, and the trap may lie several Å from it. In HSE06's charge −1 and −2 the atoms that have moved or rebonded reach nearly or right across the cell, so that form may need its own periodic images. ", "HSE06": 0.74}, {"member": "4.0 Å into the amorphous InGaZn₄O₇ from interface 2, amorphous InGaZn₄O₇ over amorphous HfO₂ (started beside O193)", "note": "A cell of twice the area moves HSE06's energy of charge +2 by +0.35 eV and +1 by +0.19 eV, so the values aren't converged to better than that.", "HISS": 0.93}, {"member": "5.1 Å into the amorphous InGaZn₄O₇ from interface 2, amorphous InGaZn₄O₇ over amorphous HfO₂ (started beside O102)", "note": "In HSE06's charge 0, −1 and −2 the added atom has pushed one of the stack's own over 2 Å away. The place given is the added atom's, and the trap may lie several Å from it.", "r²SCAN": 0.65}]}, {"quantity": "the level 0/−1, in eV over the valence edge of amorphous InGaZn₄O₇", "methods_and_checks": ["Plane-wave PAW DFT, with waves that fade out about a cutoff of 510 eV and end at 561, the one k-point (¼, ¼, ¼) and 0.01 eV of Gaussian smearing. The meta-GGA r²SCAN and the screened hybrid HSE06 each relaxed all the atoms, at a fixed lattice. Each cell is a periodic stack of 200 to 350 atoms or so, and a charge's images are corrected for in a model of layered dielectrics. Each charge has the lowest form that a search found near that site with the charge kept at the defect. Where a level lies outside the stack's gap, one of its charges is only metastable, and may lie several eV over a form that gives its carrier to the bands. A layer's band edges are calculated apart, in the same functional on a k-mesh, and lined up by the potential at its inner atoms. They are the bulk material's, and lack a thin layer's confinement, though a monolayer's are those of the lone sheet. A crystal's have r²SCAN's shift from spin–orbit coupling, which nothing else has, and a glass's lie in the tails of its bands. Against 10 measured levels of dangling bonds at Si and SiC under SiO₂, HSE06 was 0.58 eV off on average (28% of the gap). That failed our check, as it did no better between like cases than predicting no change. On Si its +1/0 levels were on average 0.31 eV too low (28%), and its 0/−1 levels 0.13 eV too high (12%). On SiC those of a C adatom over a second-layer C, which may not be the measured centre, were 2.01 eV too high (62%). Against 46 measured levels of main-group defects in bulk crystals, placed in the middle of such stacks' channels, HSE06 gave a value for 43, and was 0.13 eV off on average (7% of the gap). That missed our marks, but beat predicting no change between like cases. Against 24 measured levels of transition metals placed likewise, HSE06 was 0.18 eV off on average (13% of the gap). That passed our check. Against 9 measured levels in insulators, which are less surely assigned, HSE06 gave a value for 7, and was 0.54 eV off on average (8% of the insulator's calculated gap), mostly too low. That missed our marks, but beat predicting no change between like cases. Against 36 measured valence offsets at insulators, HSE06 was 0.73 eV off on average (36% of their size), mostly too low. That missed our marks, but beat predicting no change between like cases. HSE06's isotropic hyperfine couplings were a median of 22% from 9 measured ones. That missed our marks, but beat predicting no change between like cases."], "members": [{"member": "in charge 0, 2.4 Å into the amorphous HfO₂ from interface 1, amorphous InGaZn₄O₇ under amorphous HfO₂; in charge −1, 3.0 Å into the amorphous HfO₂ from interface 1, amorphous InGaZn₄O₇ under amorphous HfO₂ (started beside O72)", "note": "In HSE06 these two charges are never the lowest together. Its own record counts from the other face of amorphous InGaZn₄O₇, whose edge differs by +0.03 eV in HSE06. In HSE06 these atoms have left their sites in the clean stack, by up to 1.6 Å: in charge −1 and −2, O77. The energies and levels of such a charge include that rearrangement. In charge +1 the atoms ended in different forms in HSE06 and r²SCAN, so part of their difference is one of structure. In HSE06's charge +2 two separate pairs of anions have bonded to each other (O77–O210 and O184–O264). A neutral interstitial makes one such peroxide, and the second takes the two holes. A level that makes it may be the stack's own, and the search reaches it beside only some defects. In HSE06's charge +2, 0, −1 and −2 the added atom has displaced one of the stack's own, which leaves O77 as the interstitial. A cell of twice the area moves HSE06's energy of charge −1 by +0.30 eV, so the values aren't converged to better than that. In HSE06's charge −2 the atoms that have moved or rebonded reach nearly or right across the cell, so that form may need its own periodic images. ", "HSE06": 2.98, "HISS": 3.68, "TASK": 1.96, "r²SCAN": 1.87}, {"member": "in charge 0, 0.3 Å into the amorphous HfO₂ from interface 2, amorphous InGaZn₄O₇ over amorphous HfO₂; in charge −1, 0.2 Å into the amorphous HfO₂ from interface 2, amorphous InGaZn₄O₇ over amorphous HfO₂ (started beside O209)", "note": "In HSE06 these two charges are never the lowest together. In HSE06 these atoms have left their sites in the clean stack, by up to 1.9 Å: in charge +2 and +1, Zn45; in charge −1 and −2, O231. The energies and levels of such a charge include that rearrangement. In HSE06's charge +2 the stack has rebonded well beyond the defect, and an atom over 5 Å away has moved by over 1 Å. Its energy and levels include that rearrangement. In HSE06's charge 0 the added atom has pushed one of the stack's own over 2 Å away. The place given is the added atom's, and the trap may lie several Å from it. A cell of twice the area moves HSE06's energy of charge +2 by +0.17 eV, so the values aren't converged to better than that. In HSE06's charge 0, −1 and −2 the atoms that have moved or rebonded reach nearly or right across the cell, so that form may need its own periodic images. ", "HSE06": 2.33, "HISS": 2.86, "TASK": 1.21, "r²SCAN": 1.21}, {"member": "in charge 0, 0.1 Å into the amorphous InGaZn₄O₇ from interface 2, amorphous InGaZn₄O₇ over amorphous HfO₂; in charge −1, 0.3 Å into the amorphous InGaZn₄O₇ from interface 2, amorphous InGaZn₄O₇ over amorphous HfO₂ (started beside O249)", "note": "In HSE06 these two charges are never the lowest together. A cell of twice the area moves HSE06's energy of charge −2 by +0.15 eV, so the values aren't converged to better than that.", "HSE06": 2.32, "HISS": 2.93, "r²SCAN": 1.15}, {"member": "in charge 0, 1.0 Å into the amorphous InGaZn₄O₇ from interface 2, amorphous InGaZn₄O₇ over amorphous HfO₂; in charge −1, 0.4 Å into the amorphous HfO₂ from interface 2, amorphous InGaZn₄O₇ over amorphous HfO₂ (started beside O188)", "note": "In HSE06 these two charges are never the lowest together. In HSE06 these atoms have left their sites in the clean stack, by up to 1.6 Å: in charge −2, O120. The energies and levels of such a charge include that rearrangement. In HSE06's charge 0 the added atom has pushed one of the stack's own over 2 Å away. The place given is the added atom's, and the trap may lie several Å from it. In HSE06's charge −1 and −2 the atoms that have moved or rebonded reach nearly or right across the cell, so that form may need its own periodic images. ", "HISS": 3.2, "r²SCAN": 1.34}, {"member": "in charge 0, 1.6 Å into the amorphous HfO₂ from interface 2, amorphous InGaZn₄O₇ over amorphous HfO₂; in charge −1, 2.5 Å into the amorphous InGaZn₄O₇ from interface 2, amorphous InGaZn₄O₇ over amorphous HfO₂ (started beside O108)", "note": "In HSE06 these two charges are never the lowest together. In charge −1 the atoms ended in different forms in HSE06 and r²SCAN, so part of their difference is one of structure. In HSE06's charge −1 and −2 the added atom has displaced one of the stack's own, which leaves O257 as the interstitial. ", "HSE06": 1.9, "TASK": 0.89, "r²SCAN": 1.32}, {"member": "in charge 0, 0.1 Å into the amorphous HfO₂ from interface 2, amorphous InGaZn₄O₇ over amorphous HfO₂; in charge −1, 2.4 Å into the amorphous InGaZn₄O₇ from interface 2, amorphous InGaZn₄O₇ over amorphous HfO₂ (started beside O257)", "note": "In HSE06 these two charges are never the lowest together. In HSE06's charge −1 the added atom has displaced one of the stack's own, which leaves O126 as the interstitial. In HSE06's charge −2 the added atom has pushed one of the stack's own over 2 Å away. The place given is the added atom's, and the trap may lie several Å from it. A cell of twice the area moves HSE06's energy of charge −2 by +0.18 eV, so the values aren't converged to better than that.", "r²SCAN": 1.29}, {"member": "in charge 0, 4.0 Å into the amorphous InGaZn₄O₇ from interface 2, amorphous InGaZn₄O₇ over amorphous HfO₂; in charge −1, 4.5 Å into the amorphous InGaZn₄O₇ from interface 2, amorphous InGaZn₄O₇ over amorphous HfO₂ (started beside O193)", "note": "In HSE06 these two charges are never the lowest together. A cell of twice the area moves HSE06's energy of charge +2 by +0.35 eV and +1 by +0.19 eV, so the values aren't converged to better than that.", "HSE06": 2.14, "r²SCAN": 0.89}, {"member": "in charge 0, 5.1 Å into the amorphous InGaZn₄O₇ from interface 2, amorphous InGaZn₄O₇ over amorphous HfO₂; in charge −1, 5.1 Å into the amorphous InGaZn₄O₇ from interface 2, amorphous InGaZn₄O₇ over amorphous HfO₂ (started beside O102)", "note": "In HSE06 these two charges are never the lowest together. In HSE06's charge 0, −1 and −2 the added atom has pushed one of the stack's own over 2 Å away. The place given is the added atom's, and the trap may lie several Å from it.", "HSE06": 2.04, "HISS": 2.67, "TASK": 0.84}]}, {"quantity": "the level 0/−2, in eV over the valence edge of amorphous InGaZn₄O₇", "methods_and_checks": ["Plane-wave PAW DFT, with waves that fade out about a cutoff of 510 eV and end at 561, the one k-point (¼, ¼, ¼) and 0.01 eV of Gaussian smearing. The meta-GGA r²SCAN and the screened hybrid HSE06 each relaxed all the atoms, at a fixed lattice. Each cell is a periodic stack of 200 to 350 atoms or so, and a charge's images are corrected for in a model of layered dielectrics. Each charge has the lowest form that a search found near that site with the charge kept at the defect. Where a level lies outside the stack's gap, one of its charges is only metastable, and may lie several eV over a form that gives its carrier to the bands. A layer's band edges are calculated apart, in the same functional on a k-mesh, and lined up by the potential at its inner atoms. They are the bulk material's, and lack a thin layer's confinement, though a monolayer's are those of the lone sheet. A crystal's have r²SCAN's shift from spin–orbit coupling, which nothing else has, and a glass's lie in the tails of its bands. Against 10 measured levels of dangling bonds at Si and SiC under SiO₂, HSE06 was 0.58 eV off on average (28% of the gap). That failed our check, as it did no better between like cases than predicting no change. On Si its +1/0 levels were on average 0.31 eV too low (28%), and its 0/−1 levels 0.13 eV too high (12%). On SiC those of a C adatom over a second-layer C, which may not be the measured centre, were 2.01 eV too high (62%). Against 46 measured levels of main-group defects in bulk crystals, placed in the middle of such stacks' channels, HSE06 gave a value for 43, and was 0.13 eV off on average (7% of the gap). That missed our marks, but beat predicting no change between like cases. Against 24 measured levels of transition metals placed likewise, HSE06 was 0.18 eV off on average (13% of the gap). That passed our check. Against 9 measured levels in insulators, which are less surely assigned, HSE06 gave a value for 7, and was 0.54 eV off on average (8% of the insulator's calculated gap), mostly too low. That missed our marks, but beat predicting no change between like cases. Against 36 measured valence offsets at insulators, HSE06 was 0.73 eV off on average (36% of their size), mostly too low. That missed our marks, but beat predicting no change between like cases. HSE06's isotropic hyperfine couplings were a median of 22% from 9 measured ones. That missed our marks, but beat predicting no change between like cases."], "members": [{"member": "in charge 0, 2.4 Å into the amorphous HfO₂ from interface 1, amorphous InGaZn₄O₇ under amorphous HfO₂; in charge −2, 3.0 Å into the amorphous HfO₂ from interface 1, amorphous InGaZn₄O₇ under amorphous HfO₂ (started beside O72)", "note": "Its own record counts from the other face of amorphous InGaZn₄O₇, whose edge differs by +0.03 eV in HSE06. In HSE06 these atoms have left their sites in the clean stack, by up to 1.6 Å: in charge −1 and −2, O77. The energies and levels of such a charge include that rearrangement. In charge +1 the atoms ended in different forms in HSE06 and r²SCAN, so part of their difference is one of structure. In HSE06's charge +2 two separate pairs of anions have bonded to each other (O77–O210 and O184–O264). A neutral interstitial makes one such peroxide, and the second takes the two holes. A level that makes it may be the stack's own, and the search reaches it beside only some defects. In HSE06's charge +2, 0, −1 and −2 the added atom has displaced one of the stack's own, which leaves O77 as the interstitial. A cell of twice the area moves HSE06's energy of charge −1 by +0.30 eV, so the values aren't converged to better than that. In HSE06's charge −2 the atoms that have moved or rebonded reach nearly or right across the cell, so that form may need its own periodic images. ", "HSE06": 2.16, "HISS": 2.73, "TASK": 1.15, "r²SCAN": 1.22}, {"member": "in charge 0, 0.3 Å into the amorphous HfO₂ from interface 2, amorphous InGaZn₄O₇ over amorphous HfO₂; in charge −2, 0.2 Å into the amorphous HfO₂ from interface 2, amorphous InGaZn₄O₇ over amorphous HfO₂ (started beside O209)", "note": "In HSE06 these atoms have left their sites in the clean stack, by up to 1.9 Å: in charge +2 and +1, Zn45; in charge −1 and −2, O231. The energies and levels of such a charge include that rearrangement. In HSE06's charge +2 the stack has rebonded well beyond the defect, and an atom over 5 Å away has moved by over 1 Å. Its energy and levels include that rearrangement. In HSE06's charge 0 the added atom has pushed one of the stack's own over 2 Å away. The place given is the added atom's, and the trap may lie several Å from it. A cell of twice the area moves HSE06's energy of charge +2 by +0.17 eV, so the values aren't converged to better than that. In HSE06's charge 0, −1 and −2 the atoms that have moved or rebonded reach nearly or right across the cell, so that form may need its own periodic images. ", "HISS": 2.52, "TASK": 1.02}, {"member": "in charge 0, 0.1 Å into the amorphous HfO₂ from interface 2, amorphous InGaZn₄O₇ over amorphous HfO₂; in charge −2, 0.2 Å into the amorphous HfO₂ from interface 2, amorphous InGaZn₄O₇ over amorphous HfO₂ (started beside O257)", "note": "In HSE06's charge −1 the added atom has displaced one of the stack's own, which leaves O126 as the interstitial. In HSE06's charge −2 the added atom has pushed one of the stack's own over 2 Å away. The place given is the added atom's, and the trap may lie several Å from it. A cell of twice the area moves HSE06's energy of charge −2 by +0.18 eV, so the values aren't converged to better than that.", "HSE06": 1.74, "HISS": 2.26, "TASK": 0.62, "r²SCAN": 0.74}, {"member": "in charge 0, 1.0 Å into the amorphous InGaZn₄O₇ from interface 2, amorphous InGaZn₄O₇ over amorphous HfO₂; in charge −2, 0.5 Å into the amorphous HfO₂ from interface 2, amorphous InGaZn₄O₇ over amorphous HfO₂ (started beside O188)", "note": "In HSE06 these atoms have left their sites in the clean stack, by up to 1.6 Å: in charge −2, O120. The energies and levels of such a charge include that rearrangement. In HSE06's charge 0 the added atom has pushed one of the stack's own over 2 Å away. The place given is the added atom's, and the trap may lie several Å from it. In HSE06's charge −1 and −2 the atoms that have moved or rebonded reach nearly or right across the cell, so that form may need its own periodic images. ", "HISS": 2.52}, {"member": "in charge 0, 0.1 Å into the amorphous InGaZn₄O₇ from interface 2, amorphous InGaZn₄O₇ over amorphous HfO₂; in charge −2, 0.7 Å into the amorphous InGaZn₄O₇ from interface 2, amorphous InGaZn₄O₇ over amorphous HfO₂ (started beside O249)", "note": "A cell of twice the area moves HSE06's energy of charge −2 by +0.15 eV, so the values aren't converged to better than that.", "HSE06": 1.76, "HISS": 2.28, "r²SCAN": 0.76}, {"member": "in charge 0, 4.0 Å into the amorphous InGaZn₄O₇ from interface 2, amorphous InGaZn₄O₇ over amorphous HfO₂; in charge −2, 4.7 Å into the amorphous InGaZn₄O₇ from interface 2, amorphous InGaZn₄O₇ over amorphous HfO₂ (started beside O193)", "note": "A cell of twice the area moves HSE06's energy of charge +2 by +0.35 eV and +1 by +0.19 eV, so the values aren't converged to better than that.", "HSE06": 1.8, "HISS": 2.31}, {"member": "in charge 0, 5.1 Å into the amorphous InGaZn₄O₇ from interface 2, amorphous InGaZn₄O₇ over amorphous HfO₂; in charge −2, 5.1 Å into the amorphous InGaZn₄O₇ from interface 2, amorphous InGaZn₄O₇ over amorphous HfO₂ (started beside O102)", "note": "In HSE06's charge 0, −1 and −2 the added atom has pushed one of the stack's own over 2 Å away. The place given is the added atom's, and the trap may lie several Å from it.", "HSE06": 1.73, "HISS": 2.28, "TASK": 0.66}]}, {"quantity": "the formation energy of charge −1, in eV, with atoms exchanged with their elements and the Fermi level at the valence edge of amorphous InGaZn₄O₇", "methods_and_checks": ["Plane-wave PAW DFT, with waves that fade out about a cutoff of 510 eV and end at 561, the one k-point (¼, ¼, ¼) and 0.01 eV of Gaussian smearing. The meta-GGA r²SCAN and the screened hybrid HSE06 each relaxed all the atoms, at a fixed lattice. Each cell is a periodic stack of 200 to 350 atoms or so, and a charge's images are corrected for in a model of layered dielectrics. Each charge has the lowest form that a search found near that site with the charge kept at the defect. Where a level lies outside the stack's gap, one of its charges is only metastable, and may lie several eV over a form that gives its carrier to the bands. A layer's band edges are calculated apart, in the same functional on a k-mesh, and lined up by the potential at its inner atoms. They are the bulk material's, and lack a thin layer's confinement, though a monolayer's are those of the lone sheet. A crystal's have r²SCAN's shift from spin–orbit coupling, which nothing else has, and a glass's lie in the tails of its bands. Against 10 measured levels of dangling bonds at Si and SiC under SiO₂, HSE06 was 0.58 eV off on average (28% of the gap). That failed our check, as it did no better between like cases than predicting no change. On Si its +1/0 levels were on average 0.31 eV too low (28%), and its 0/−1 levels 0.13 eV too high (12%). On SiC those of a C adatom over a second-layer C, which may not be the measured centre, were 2.01 eV too high (62%). Against 46 measured levels of main-group defects in bulk crystals, placed in the middle of such stacks' channels, HSE06 gave a value for 43, and was 0.13 eV off on average (7% of the gap). That missed our marks, but beat predicting no change between like cases. Against 24 measured levels of transition metals placed likewise, HSE06 was 0.18 eV off on average (13% of the gap). That passed our check. Against 9 measured levels in insulators, which are less surely assigned, HSE06 gave a value for 7, and was 0.54 eV off on average (8% of the insulator's calculated gap), mostly too low. That missed our marks, but beat predicting no change between like cases. Against 36 measured valence offsets at insulators, HSE06 was 0.73 eV off on average (36% of their size), mostly too low. That missed our marks, but beat predicting no change between like cases. HSE06's isotropic hyperfine couplings were a median of 22% from 9 measured ones. That missed our marks, but beat predicting no change between like cases."], "members": [{"member": "3.0 Å into the amorphous HfO₂ from interface 1, amorphous InGaZn₄O₇ under amorphous HfO₂ (started beside O72)", "note": "Its own record counts from the other face of amorphous InGaZn₄O₇, whose edge differs by +0.03 eV in HSE06. In HSE06 these atoms have left their sites in the clean stack, by up to 1.6 Å: in charge −1 and −2, O77. The energies and levels of such a charge include that rearrangement. In charge +1 the atoms ended in different forms in HSE06 and r²SCAN, so part of their difference is one of structure. In HSE06's charge +2 two separate pairs of anions have bonded to each other (O77–O210 and O184–O264). A neutral interstitial makes one such peroxide, and the second takes the two holes. A level that makes it may be the stack's own, and the search reaches it beside only some defects. In HSE06's charge +2, 0, −1 and −2 the added atom has displaced one of the stack's own, which leaves O77 as the interstitial. A cell of twice the area moves HSE06's energy of charge −1 by +0.30 eV, so the values aren't converged to better than that. In HSE06's charge −2 the atoms that have moved or rebonded reach nearly or right across the cell, so that form may need its own periodic images. ", "HSE06": 3.59, "HISS": 4.18, "r²SCAN": 2.28}, {"member": "0.4 Å into the amorphous HfO₂ from interface 2, amorphous InGaZn₄O₇ over amorphous HfO₂ (started beside O188)", "note": "In HSE06 these atoms have left their sites in the clean stack, by up to 1.6 Å: in charge −2, O120. The energies and levels of such a charge include that rearrangement. In HSE06's charge 0 the added atom has pushed one of the stack's own over 2 Å away. The place given is the added atom's, and the trap may lie several Å from it. In HSE06's charge −1 and −2 the atoms that have moved or rebonded reach nearly or right across the cell, so that form may need its own periodic images. ", "HSE06": 3.35, "HISS": 3.83, "r²SCAN": 1.97}, {"member": "0.2 Å into the amorphous HfO₂ from interface 2, amorphous InGaZn₄O₇ over amorphous HfO₂ (started beside O209)", "note": "In HSE06 these atoms have left their sites in the clean stack, by up to 1.9 Å: in charge +2 and +1, Zn45; in charge −1 and −2, O231. The energies and levels of such a charge include that rearrangement. In HSE06's charge +2 the stack has rebonded well beyond the defect, and an atom over 5 Å away has moved by over 1 Å. Its energy and levels include that rearrangement. In HSE06's charge 0 the added atom has pushed one of the stack's own over 2 Å away. The place given is the added atom's, and the trap may lie several Å from it. A cell of twice the area moves HSE06's energy of charge +2 by +0.17 eV, so the values aren't converged to better than that. In HSE06's charge 0, −1 and −2 the atoms that have moved or rebonded reach nearly or right across the cell, so that form may need its own periodic images. ", "HSE06": 3.18, "HISS": 3.67, "r²SCAN": 1.91}, {"member": "0.3 Å into the amorphous InGaZn₄O₇ from interface 2, amorphous InGaZn₄O₇ over amorphous HfO₂ (started beside O249)", "note": "A cell of twice the area moves HSE06's energy of charge −2 by +0.15 eV, so the values aren't converged to better than that.", "HSE06": 3.06, "HISS": 3.56, "r²SCAN": 1.78}, {"member": "2.4 Å into the amorphous InGaZn₄O₇ from interface 2, amorphous InGaZn₄O₇ over amorphous HfO₂ (started beside O257)", "note": "In HSE06's charge −1 the added atom has displaced one of the stack's own, which leaves O126 as the interstitial. In HSE06's charge −2 the added atom has pushed one of the stack's own over 2 Å away. The place given is the added atom's, and the trap may lie several Å from it. A cell of twice the area moves HSE06's energy of charge −2 by +0.18 eV, so the values aren't converged to better than that.", "r²SCAN": 1.92}, {"member": "2.5 Å into the amorphous InGaZn₄O₇ from interface 2, amorphous InGaZn₄O₇ over amorphous HfO₂ (started beside O108)", "note": "In charge −1 the atoms ended in different forms in HSE06 and r²SCAN, so part of their difference is one of structure. In HSE06's charge −1 and −2 the added atom has displaced one of the stack's own, which leaves O257 as the interstitial. ", "HISS": 3.34}, {"member": "4.5 Å into the amorphous InGaZn₄O₇ from interface 2, amorphous InGaZn₄O₇ over amorphous HfO₂ (started beside O193)", "note": "A cell of twice the area moves HSE06's energy of charge +2 by +0.35 eV and +1 by +0.19 eV, so the values aren't converged to better than that.", "HSE06": 3.22, "HISS": 3.63}, {"member": "5.1 Å into the amorphous InGaZn₄O₇ from interface 2, amorphous InGaZn₄O₇ over amorphous HfO₂ (started beside O102)", "note": "In HSE06's charge 0, −1 and −2 the added atom has pushed one of the stack's own over 2 Å away. The place given is the added atom's, and the trap may lie several Å from it.", "HSE06": 2.89, "HISS": 3.49}]}, {"quantity": "the level −1/−2, in eV over the valence edge of amorphous InGaZn₄O₇", "methods_and_checks": ["Plane-wave PAW DFT, with waves that fade out about a cutoff of 510 eV and end at 561, the one k-point (¼, ¼, ¼) and 0.01 eV of Gaussian smearing. The meta-GGA r²SCAN and the screened hybrid HSE06 each relaxed all the atoms, at a fixed lattice. Each cell is a periodic stack of 200 to 350 atoms or so, and a charge's images are corrected for in a model of layered dielectrics. Each charge has the lowest form that a search found near that site with the charge kept at the defect. Where a level lies outside the stack's gap, one of its charges is only metastable, and may lie several eV over a form that gives its carrier to the bands. A layer's band edges are calculated apart, in the same functional on a k-mesh, and lined up by the potential at its inner atoms. They are the bulk material's, and lack a thin layer's confinement, though a monolayer's are those of the lone sheet. A crystal's have r²SCAN's shift from spin–orbit coupling, which nothing else has, and a glass's lie in the tails of its bands. Against 10 measured levels of dangling bonds at Si and SiC under SiO₂, HSE06 was 0.58 eV off on average (28% of the gap). That failed our check, as it did no better between like cases than predicting no change. On Si its +1/0 levels were on average 0.31 eV too low (28%), and its 0/−1 levels 0.13 eV too high (12%). On SiC those of a C adatom over a second-layer C, which may not be the measured centre, were 2.01 eV too high (62%). Against 46 measured levels of main-group defects in bulk crystals, placed in the middle of such stacks' channels, HSE06 gave a value for 43, and was 0.13 eV off on average (7% of the gap). That missed our marks, but beat predicting no change between like cases. Against 24 measured levels of transition metals placed likewise, HSE06 was 0.18 eV off on average (13% of the gap). That passed our check. Against 9 measured levels in insulators, which are less surely assigned, HSE06 gave a value for 7, and was 0.54 eV off on average (8% of the insulator's calculated gap), mostly too low. That missed our marks, but beat predicting no change between like cases. Against 36 measured valence offsets at insulators, HSE06 was 0.73 eV off on average (36% of their size), mostly too low. That missed our marks, but beat predicting no change between like cases. HSE06's isotropic hyperfine couplings were a median of 22% from 9 measured ones. That missed our marks, but beat predicting no change between like cases."], "members": [{"member": "in charge −1, 3.0 Å into the amorphous HfO₂ from interface 1, amorphous InGaZn₄O₇ under amorphous HfO₂; in charge −2, 3.0 Å into the amorphous HfO₂ from interface 1, amorphous InGaZn₄O₇ under amorphous HfO₂ (started beside O72)", "note": "In HSE06 these two charges are never the lowest together. Its own record counts from the other face of amorphous InGaZn₄O₇, whose edge differs by +0.03 eV in HSE06. In HSE06 these atoms have left their sites in the clean stack, by up to 1.6 Å: in charge −1 and −2, O77. The energies and levels of such a charge include that rearrangement. In charge +1 the atoms ended in different forms in HSE06 and r²SCAN, so part of their difference is one of structure. In HSE06's charge +2 two separate pairs of anions have bonded to each other (O77–O210 and O184–O264). A neutral interstitial makes one such peroxide, and the second takes the two holes. A level that makes it may be the stack's own, and the search reaches it beside only some defects. In HSE06's charge +2, 0, −1 and −2 the added atom has displaced one of the stack's own, which leaves O77 as the interstitial. A cell of twice the area moves HSE06's energy of charge −1 by +0.30 eV, so the values aren't converged to better than that. In HSE06's charge −2 the atoms that have moved or rebonded reach nearly or right across the cell, so that form may need its own periodic images. ", "HSE06": 1.35, "HISS": 1.77, "TASK": 0.35, "r²SCAN": 0.57}, {"member": "in charge −1, 0.4 Å into the amorphous HfO₂ from interface 2, amorphous InGaZn₄O₇ over amorphous HfO₂; in charge −2, 0.5 Å into the amorphous HfO₂ from interface 2, amorphous InGaZn₄O₇ over amorphous HfO₂ (started beside O188)", "note": "In HSE06 these two charges are never the lowest together. In HSE06 these atoms have left their sites in the clean stack, by up to 1.6 Å: in charge −2, O120. The energies and levels of such a charge include that rearrangement. In HSE06's charge 0 the added atom has pushed one of the stack's own over 2 Å away. The place given is the added atom's, and the trap may lie several Å from it. In HSE06's charge −1 and −2 the atoms that have moved or rebonded reach nearly or right across the cell, so that form may need its own periodic images. "}, {"member": "in charge −1, 0.2 Å into the amorphous HfO₂ from interface 2, amorphous InGaZn₄O₇ over amorphous HfO₂; in charge −2, 0.2 Å into the amorphous HfO₂ from interface 2, amorphous InGaZn₄O₇ over amorphous HfO₂ (started beside O209)", "note": "In HSE06 these two charges are never the lowest together. In HSE06 these atoms have left their sites in the clean stack, by up to 1.9 Å: in charge +2 and +1, Zn45; in charge −1 and −2, O231. The energies and levels of such a charge include that rearrangement. In HSE06's charge +2 the stack has rebonded well beyond the defect, and an atom over 5 Å away has moved by over 1 Å. Its energy and levels include that rearrangement. In HSE06's charge 0 the added atom has pushed one of the stack's own over 2 Å away. The place given is the added atom's, and the trap may lie several Å from it. A cell of twice the area moves HSE06's energy of charge +2 by +0.17 eV, so the values aren't converged to better than that. In HSE06's charge 0, −1 and −2 the atoms that have moved or rebonded reach nearly or right across the cell, so that form may need its own periodic images. ", "HSE06": 1.77, "HISS": 2.18}, {"member": "in charge −1, 0.3 Å into the amorphous InGaZn₄O₇ from interface 2, amorphous InGaZn₄O₇ over amorphous HfO₂; in charge −2, 0.7 Å into the amorphous InGaZn₄O₇ from interface 2, amorphous InGaZn₄O₇ over amorphous HfO₂ (started beside O249)", "note": "In HSE06 these two charges are never the lowest together. A cell of twice the area moves HSE06's energy of charge −2 by +0.15 eV, so the values aren't converged to better than that.", "HSE06": 1.2, "HISS": 1.63, "TASK": 0.2, "r²SCAN": 0.37}, {"member": "in charge −1, 2.4 Å into the amorphous InGaZn₄O₇ from interface 2, amorphous InGaZn₄O₇ over amorphous HfO₂; in charge −2, 0.2 Å into the amorphous HfO₂ from interface 2, amorphous InGaZn₄O₇ over amorphous HfO₂ (started beside O257)", "note": "In HSE06 these two charges are never the lowest together. In HSE06's charge −1 the added atom has displaced one of the stack's own, which leaves O126 as the interstitial. In HSE06's charge −2 the added atom has pushed one of the stack's own over 2 Å away. The place given is the added atom's, and the trap may lie several Å from it. A cell of twice the area moves HSE06's energy of charge −2 by +0.18 eV, so the values aren't converged to better than that.", "HSE06": 0.9, "TASK": -0.03, "r²SCAN": 0.2}, {"member": "in charge −1, 2.5 Å into the amorphous InGaZn₄O₇ from interface 2, amorphous InGaZn₄O₇ over amorphous HfO₂; in charge −2, 2.7 Å into the amorphous InGaZn₄O₇ from interface 2, amorphous InGaZn₄O₇ over amorphous HfO₂ (started beside O108)", "note": "In charge −1 the atoms ended in different forms in HSE06 and r²SCAN, so part of their difference is one of structure. In HSE06's charge −1 and −2 the added atom has displaced one of the stack's own, which leaves O257 as the interstitial. "}, {"member": "in charge −1, 4.5 Å into the amorphous InGaZn₄O₇ from interface 2, amorphous InGaZn₄O₇ over amorphous HfO₂; in charge −2, 4.7 Å into the amorphous InGaZn₄O₇ from interface 2, amorphous InGaZn₄O₇ over amorphous HfO₂ (started beside O193)", "note": "In HSE06 these two charges are never the lowest together. A cell of twice the area moves HSE06's energy of charge +2 by +0.35 eV and +1 by +0.19 eV, so the values aren't converged to better than that.", "HSE06": 1.47, "HISS": 1.91}, {"member": "in charge −1, 5.1 Å into the amorphous InGaZn₄O₇ from interface 2, amorphous InGaZn₄O₇ over amorphous HfO₂; in charge −2, 5.1 Å into the amorphous InGaZn₄O₇ from interface 2, amorphous InGaZn₄O₇ over amorphous HfO₂ (started beside O102)", "note": "In HSE06 these two charges are never the lowest together. In HSE06's charge 0, −1 and −2 the added atom has pushed one of the stack's own over 2 Å away. The place given is the added atom's, and the trap may lie several Å from it.", "HSE06": 1.42, "TASK": 0.48, "r²SCAN": 0.6}]}, {"quantity": "the formation energy of charge −2, in eV, with atoms exchanged with their elements and the Fermi level at the valence edge of amorphous InGaZn₄O₇", "methods_and_checks": ["Plane-wave PAW DFT, with waves that fade out about a cutoff of 510 eV and end at 561, the one k-point (¼, ¼, ¼) and 0.01 eV of Gaussian smearing. The meta-GGA r²SCAN and the screened hybrid HSE06 each relaxed all the atoms, at a fixed lattice. Each cell is a periodic stack of 200 to 350 atoms or so, and a charge's images are corrected for in a model of layered dielectrics. Each charge has the lowest form that a search found near that site with the charge kept at the defect. Where a level lies outside the stack's gap, one of its charges is only metastable, and may lie several eV over a form that gives its carrier to the bands. A layer's band edges are calculated apart, in the same functional on a k-mesh, and lined up by the potential at its inner atoms. They are the bulk material's, and lack a thin layer's confinement, though a monolayer's are those of the lone sheet. A crystal's have r²SCAN's shift from spin–orbit coupling, which nothing else has, and a glass's lie in the tails of its bands. Against 10 measured levels of dangling bonds at Si and SiC under SiO₂, HSE06 was 0.58 eV off on average (28% of the gap). That failed our check, as it did no better between like cases than predicting no change. On Si its +1/0 levels were on average 0.31 eV too low (28%), and its 0/−1 levels 0.13 eV too high (12%). On SiC those of a C adatom over a second-layer C, which may not be the measured centre, were 2.01 eV too high (62%). Against 46 measured levels of main-group defects in bulk crystals, placed in the middle of such stacks' channels, HSE06 gave a value for 43, and was 0.13 eV off on average (7% of the gap). That missed our marks, but beat predicting no change between like cases. Against 24 measured levels of transition metals placed likewise, HSE06 was 0.18 eV off on average (13% of the gap). That passed our check. Against 9 measured levels in insulators, which are less surely assigned, HSE06 gave a value for 7, and was 0.54 eV off on average (8% of the insulator's calculated gap), mostly too low. That missed our marks, but beat predicting no change between like cases. Against 36 measured valence offsets at insulators, HSE06 was 0.73 eV off on average (36% of their size), mostly too low. That missed our marks, but beat predicting no change between like cases. HSE06's isotropic hyperfine couplings were a median of 22% from 9 measured ones. That missed our marks, but beat predicting no change between like cases."], "members": [{"member": "3.0 Å into the amorphous HfO₂ from interface 1, amorphous InGaZn₄O₇ under amorphous HfO₂ (started beside O72)", "note": "Its own record counts from the other face of amorphous InGaZn₄O₇, whose edge differs by +0.03 eV in HSE06. In HSE06 these atoms have left their sites in the clean stack, by up to 1.6 Å: in charge −1 and −2, O77. The energies and levels of such a charge include that rearrangement. In charge +1 the atoms ended in different forms in HSE06 and r²SCAN, so part of their difference is one of structure. In HSE06's charge +2 two separate pairs of anions have bonded to each other (O77–O210 and O184–O264). A neutral interstitial makes one such peroxide, and the second takes the two holes. A level that makes it may be the stack's own, and the search reaches it beside only some defects. In HSE06's charge +2, 0, −1 and −2 the added atom has displaced one of the stack's own, which leaves O77 as the interstitial. A cell of twice the area moves HSE06's energy of charge −1 by +0.30 eV, so the values aren't converged to better than that. In HSE06's charge −2 the atoms that have moved or rebonded reach nearly or right across the cell, so that form may need its own periodic images. ", "HSE06": 4.94, "HISS": 5.96, "r²SCAN": 2.84}, {"member": "0.5 Å into the amorphous HfO₂ from interface 2, amorphous InGaZn₄O₇ over amorphous HfO₂ (started beside O188)", "note": "In HSE06 these atoms have left their sites in the clean stack, by up to 1.6 Å: in charge −2, O120. The energies and levels of such a charge include that rearrangement. In HSE06's charge 0 the added atom has pushed one of the stack's own over 2 Å away. The place given is the added atom's, and the trap may lie several Å from it. In HSE06's charge −1 and −2 the atoms that have moved or rebonded reach nearly or right across the cell, so that form may need its own periodic images. ", "HISS": 5.67}, {"member": "0.2 Å into the amorphous HfO₂ from interface 2, amorphous InGaZn₄O₇ over amorphous HfO₂ (started beside O257)", "note": "In HSE06's charge −1 the added atom has displaced one of the stack's own, which leaves O126 as the interstitial. In HSE06's charge −2 the added atom has pushed one of the stack's own over 2 Å away. The place given is the added atom's, and the trap may lie several Å from it. A cell of twice the area moves HSE06's energy of charge −2 by +0.18 eV, so the values aren't converged to better than that.", "HSE06": 4.23, "HISS": 5.15}, {"member": "0.2 Å into the amorphous HfO₂ from interface 2, amorphous InGaZn₄O₇ over amorphous HfO₂ (started beside O209)", "note": "In HSE06 these atoms have left their sites in the clean stack, by up to 1.9 Å: in charge +2 and +1, Zn45; in charge −1 and −2, O231. The energies and levels of such a charge include that rearrangement. In HSE06's charge +2 the stack has rebonded well beyond the defect, and an atom over 5 Å away has moved by over 1 Å. Its energy and levels include that rearrangement. In HSE06's charge 0 the added atom has pushed one of the stack's own over 2 Å away. The place given is the added atom's, and the trap may lie several Å from it. A cell of twice the area moves HSE06's energy of charge +2 by +0.17 eV, so the values aren't converged to better than that. In HSE06's charge 0, −1 and −2 the atoms that have moved or rebonded reach nearly or right across the cell, so that form may need its own periodic images. ", "HSE06": 4.95, "HISS": 5.85, "r²SCAN": 2.86}, {"member": "0.7 Å into the amorphous InGaZn₄O₇ from interface 2, amorphous InGaZn₄O₇ over amorphous HfO₂ (started beside O249)", "note": "A cell of twice the area moves HSE06's energy of charge −2 by +0.15 eV, so the values aren't converged to better than that.", "HSE06": 4.26, "HISS": 5.19, "r²SCAN": 2.15}, {"member": "2.7 Å into the amorphous InGaZn₄O₇ from interface 2, amorphous InGaZn₄O₇ over amorphous HfO₂ (started beside O108)", "note": "In charge −1 the atoms ended in different forms in HSE06 and r²SCAN, so part of their difference is one of structure. In HSE06's charge −1 and −2 the added atom has displaced one of the stack's own, which leaves O257 as the interstitial. "}, {"member": "4.7 Å into the amorphous InGaZn₄O₇ from interface 2, amorphous InGaZn₄O₇ over amorphous HfO₂ (started beside O193)", "note": "A cell of twice the area moves HSE06's energy of charge +2 by +0.35 eV and +1 by +0.19 eV, so the values aren't converged to better than that.", "HSE06": 4.68, "HISS": 5.54}, {"member": "5.1 Å into the amorphous InGaZn₄O₇ from interface 2, amorphous InGaZn₄O₇ over amorphous HfO₂ (started beside O102)", "note": "In HSE06's charge 0, −1 and −2 the added atom has pushed one of the stack's own over 2 Å away. The place given is the added atom's, and the trap may lie several Å from it.", "HSE06": 4.31, "HISS": 5.38, "r²SCAN": 2.11}]}, {"quantity": "the level +2/+1, in eV over the valence edge of amorphous InGaZn₄O₇", "methods_and_checks": ["Plane-wave PAW DFT, with waves that fade out about a cutoff of 510 eV and end at 561, the one k-point (¼, ¼, ¼) and 0.01 eV of Gaussian smearing. The meta-GGA r²SCAN and the screened hybrid HSE06 each relaxed all the atoms, at a fixed lattice. Each cell is a periodic stack of 200 to 350 atoms or so, and a charge's images are corrected for in a model of layered dielectrics. Each charge has the lowest form that a search found near that site with the charge kept at the defect. Where a level lies outside the stack's gap, one of its charges is only metastable, and may lie several eV over a form that gives its carrier to the bands. A layer's band edges are calculated apart, in the same functional on a k-mesh, and lined up by the potential at its inner atoms. They are the bulk material's, and lack a thin layer's confinement, though a monolayer's are those of the lone sheet. A crystal's have r²SCAN's shift from spin–orbit coupling, which nothing else has, and a glass's lie in the tails of its bands. Against 10 measured levels of dangling bonds at Si and SiC under SiO₂, HSE06 was 0.58 eV off on average (28% of the gap). That failed our check, as it did no better between like cases than predicting no change. On Si its +1/0 levels were on average 0.31 eV too low (28%), and its 0/−1 levels 0.13 eV too high (12%). On SiC those of a C adatom over a second-layer C, which may not be the measured centre, were 2.01 eV too high (62%). Against 46 measured levels of main-group defects in bulk crystals, placed in the middle of such stacks' channels, HSE06 gave a value for 43, and was 0.13 eV off on average (7% of the gap). That missed our marks, but beat predicting no change between like cases. Against 24 measured levels of transition metals placed likewise, HSE06 was 0.18 eV off on average (13% of the gap). That passed our check. Against 9 measured levels in insulators, which are less surely assigned, HSE06 gave a value for 7, and was 0.54 eV off on average (8% of the insulator's calculated gap), mostly too low. That missed our marks, but beat predicting no change between like cases. Against 36 measured valence offsets at insulators, HSE06 was 0.73 eV off on average (36% of their size), mostly too low. That missed our marks, but beat predicting no change between like cases. HSE06's isotropic hyperfine couplings were a median of 22% from 9 measured ones. That missed our marks, but beat predicting no change between like cases."], "members": [{"member": "in charge +2, 2.3 Å into the amorphous HfO₂ from interface 1, amorphous InGaZn₄O₇ under amorphous HfO₂; in charge +1, 6.0 Å into the amorphous HfO₂ from interface 1, amorphous InGaZn₄O₇ under amorphous HfO₂ (started beside O72)", "note": "In HSE06 these two charges are never the lowest together. Its own record counts from the other face of amorphous InGaZn₄O₇, whose edge differs by +0.03 eV in HSE06. In HSE06 these atoms have left their sites in the clean stack, by up to 1.6 Å: in charge −1 and −2, O77. The energies and levels of such a charge include that rearrangement. In charge +1 the atoms ended in different forms in HSE06 and r²SCAN, so part of their difference is one of structure. In HSE06's charge +2 two separate pairs of anions have bonded to each other (O77–O210 and O184–O264). A neutral interstitial makes one such peroxide, and the second takes the two holes. A level that makes it may be the stack's own, and the search reaches it beside only some defects. In HSE06's charge +2, 0, −1 and −2 the added atom has displaced one of the stack's own, which leaves O77 as the interstitial. A cell of twice the area moves HSE06's energy of charge −1 by +0.30 eV, so the values aren't converged to better than that. In HSE06's charge −2 the atoms that have moved or rebonded reach nearly or right across the cell, so that form may need its own periodic images. ", "HSE06": 1.9, "HISS": 2.52, "TASK": 0.76}, {"member": "in charge +2, 0.1 Å into the amorphous HfO₂ from interface 2, amorphous InGaZn₄O₇ over amorphous HfO₂; in charge +1, 0.3 Å into the amorphous HfO₂ from interface 2, amorphous InGaZn₄O₇ over amorphous HfO₂ (started beside O249)", "note": "A cell of twice the area moves HSE06's energy of charge −2 by +0.15 eV, so the values aren't converged to better than that.", "HSE06": 0.4, "r²SCAN": -0.56}, {"member": "in charge +2, 0.3 Å into the amorphous InGaZn₄O₇ from interface 2, amorphous InGaZn₄O₇ over amorphous HfO₂; in charge +1, 0.3 Å into the amorphous HfO₂ from interface 2, amorphous InGaZn₄O₇ over amorphous HfO₂ (started beside O257)", "note": "In HSE06's charge −1 the added atom has displaced one of the stack's own, which leaves O126 as the interstitial. In HSE06's charge −2 the added atom has pushed one of the stack's own over 2 Å away. The place given is the added atom's, and the trap may lie several Å from it. A cell of twice the area moves HSE06's energy of charge −2 by +0.18 eV, so the values aren't converged to better than that.", "TASK": 0.42}, {"member": "in charge +2, 0.3 Å into the amorphous InGaZn₄O₇ from interface 2, amorphous InGaZn₄O₇ over amorphous HfO₂; in charge +1, 0.3 Å into the amorphous HfO₂ from interface 2, amorphous InGaZn₄O₇ over amorphous HfO₂ (started beside O108)", "note": "In charge −1 the atoms ended in different forms in HSE06 and r²SCAN, so part of their difference is one of structure. In HSE06's charge −1 and −2 the added atom has displaced one of the stack's own, which leaves O257 as the interstitial. ", "TASK": 0.42}, {"member": "in charge +2, 1.1 Å into the amorphous InGaZn₄O₇ from interface 2, amorphous InGaZn₄O₇ over amorphous HfO₂; in charge +1, 1.3 Å into the amorphous InGaZn₄O₇ from interface 2, amorphous InGaZn₄O₇ over amorphous HfO₂ (started beside O188)", "note": "In HSE06 these two charges are never the lowest together. In HSE06 these atoms have left their sites in the clean stack, by up to 1.6 Å: in charge −2, O120. The energies and levels of such a charge include that rearrangement. In HSE06's charge 0 the added atom has pushed one of the stack's own over 2 Å away. The place given is the added atom's, and the trap may lie several Å from it. In HSE06's charge −1 and −2 the atoms that have moved or rebonded reach nearly or right across the cell, so that form may need its own periodic images. ", "TASK": 0.21}, {"member": "in charge +2, 1.6 Å into the amorphous InGaZn₄O₇ from interface 2, amorphous InGaZn₄O₇ over amorphous HfO₂; in charge +1, 2.0 Å into the amorphous InGaZn₄O₇ from interface 2, amorphous InGaZn₄O₇ over amorphous HfO₂ (started beside O209)", "note": "In HSE06 these atoms have left their sites in the clean stack, by up to 1.9 Å: in charge +2 and +1, Zn45; in charge −1 and −2, O231. The energies and levels of such a charge include that rearrangement. In HSE06's charge +2 the stack has rebonded well beyond the defect, and an atom over 5 Å away has moved by over 1 Å. Its energy and levels include that rearrangement. In HSE06's charge 0 the added atom has pushed one of the stack's own over 2 Å away. The place given is the added atom's, and the trap may lie several Å from it. A cell of twice the area moves HSE06's energy of charge +2 by +0.17 eV, so the values aren't converged to better than that. In HSE06's charge 0, −1 and −2 the atoms that have moved or rebonded reach nearly or right across the cell, so that form may need its own periodic images. ", "HSE06": 0.7, "TASK": 0.16}, {"member": "in charge +2, 3.7 Å into the amorphous InGaZn₄O₇ from interface 2, amorphous InGaZn₄O₇ over amorphous HfO₂; in charge +1, 3.7 Å into the amorphous InGaZn₄O₇ from interface 2, amorphous InGaZn₄O₇ over amorphous HfO₂ (started beside O193)", "note": "A cell of twice the area moves HSE06's energy of charge +2 by +0.35 eV and +1 by +0.19 eV, so the values aren't converged to better than that.", "HSE06": 1.1, "HISS": 1.45, "r²SCAN": 0.37}]}, {"quantity": "the level +1/0, in eV over the valence edge of amorphous InGaZn₄O₇", "methods_and_checks": ["Plane-wave PAW DFT, with waves that fade out about a cutoff of 510 eV and end at 561, the one k-point (¼, ¼, ¼) and 0.01 eV of Gaussian smearing. The meta-GGA r²SCAN and the screened hybrid HSE06 each relaxed all the atoms, at a fixed lattice. Each cell is a periodic stack of 200 to 350 atoms or so, and a charge's images are corrected for in a model of layered dielectrics. Each charge has the lowest form that a search found near that site with the charge kept at the defect. Where a level lies outside the stack's gap, one of its charges is only metastable, and may lie several eV over a form that gives its carrier to the bands. A layer's band edges are calculated apart, in the same functional on a k-mesh, and lined up by the potential at its inner atoms. They are the bulk material's, and lack a thin layer's confinement, though a monolayer's are those of the lone sheet. A crystal's have r²SCAN's shift from spin–orbit coupling, which nothing else has, and a glass's lie in the tails of its bands. Against 10 measured levels of dangling bonds at Si and SiC under SiO₂, HSE06 was 0.58 eV off on average (28% of the gap). That failed our check, as it did no better between like cases than predicting no change. On Si its +1/0 levels were on average 0.31 eV too low (28%), and its 0/−1 levels 0.13 eV too high (12%). On SiC those of a C adatom over a second-layer C, which may not be the measured centre, were 2.01 eV too high (62%). Against 46 measured levels of main-group defects in bulk crystals, placed in the middle of such stacks' channels, HSE06 gave a value for 43, and was 0.13 eV off on average (7% of the gap). That missed our marks, but beat predicting no change between like cases. Against 24 measured levels of transition metals placed likewise, HSE06 was 0.18 eV off on average (13% of the gap). That passed our check. Against 9 measured levels in insulators, which are less surely assigned, HSE06 gave a value for 7, and was 0.54 eV off on average (8% of the insulator's calculated gap), mostly too low. That missed our marks, but beat predicting no change between like cases. Against 36 measured valence offsets at insulators, HSE06 was 0.73 eV off on average (36% of their size), mostly too low. That missed our marks, but beat predicting no change between like cases. HSE06's isotropic hyperfine couplings were a median of 22% from 9 measured ones. That missed our marks, but beat predicting no change between like cases."], "members": [{"member": "in charge +1, 6.0 Å into the amorphous HfO₂ from interface 1, amorphous InGaZn₄O₇ under amorphous HfO₂; in charge 0, 2.4 Å into the amorphous HfO₂ from interface 1, amorphous InGaZn₄O₇ under amorphous HfO₂ (started beside O72)", "note": "In HSE06 these two charges are never the lowest together. Its own record counts from the other face of amorphous InGaZn₄O₇, whose edge differs by +0.03 eV in HSE06. In HSE06 these atoms have left their sites in the clean stack, by up to 1.6 Å: in charge −1 and −2, O77. The energies and levels of such a charge include that rearrangement. In charge +1 the atoms ended in different forms in HSE06 and r²SCAN, so part of their difference is one of structure. In HSE06's charge +2 two separate pairs of anions have bonded to each other (O77–O210 and O184–O264). A neutral interstitial makes one such peroxide, and the second takes the two holes. A level that makes it may be the stack's own, and the search reaches it beside only some defects. In HSE06's charge +2, 0, −1 and −2 the added atom has displaced one of the stack's own, which leaves O77 as the interstitial. A cell of twice the area moves HSE06's energy of charge −1 by +0.30 eV, so the values aren't converged to better than that. In HSE06's charge −2 the atoms that have moved or rebonded reach nearly or right across the cell, so that form may need its own periodic images. ", "HSE06": 0.51, "HISS": 0.86, "TASK": -0.74, "r²SCAN": -0.35}, {"member": "in charge +1, 0.3 Å into the amorphous HfO₂ from interface 2, amorphous InGaZn₄O₇ over amorphous HfO₂; in charge 0, 1.6 Å into the amorphous HfO₂ from interface 2, amorphous InGaZn₄O₇ over amorphous HfO₂ (started beside O108)", "note": "In HSE06 these two charges are never the lowest together. In charge −1 the atoms ended in different forms in HSE06 and r²SCAN, so part of their difference is one of structure. In HSE06's charge −1 and −2 the added atom has displaced one of the stack's own, which leaves O257 as the interstitial. ", "HSE06": 1.95, "TASK": 1.15, "r²SCAN": 1.02}, {"member": "in charge +1, 0.3 Å into the amorphous HfO₂ from interface 2, amorphous InGaZn₄O₇ over amorphous HfO₂; in charge 0, 0.1 Å into the amorphous HfO₂ from interface 2, amorphous InGaZn₄O₇ over amorphous HfO₂ (started beside O257)", "note": "In HSE06's charge −1 the added atom has displaced one of the stack's own, which leaves O126 as the interstitial. In HSE06's charge −2 the added atom has pushed one of the stack's own over 2 Å away. The place given is the added atom's, and the trap may lie several Å from it. A cell of twice the area moves HSE06's energy of charge −2 by +0.18 eV, so the values aren't converged to better than that.", "HSE06": 1.72, "TASK": 1.11, "r²SCAN": 0.86}, {"member": "in charge +1, 0.3 Å into the amorphous HfO₂ from interface 2, amorphous InGaZn₄O₇ over amorphous HfO₂; in charge 0, 0.1 Å into the amorphous InGaZn₄O₇ from interface 2, amorphous InGaZn₄O₇ over amorphous HfO₂ (started beside O249)", "note": "A cell of twice the area moves HSE06's energy of charge −2 by +0.15 eV, so the values aren't converged to better than that.", "HSE06": 1.72, "HISS": 2.04, "TASK": 1.11, "r²SCAN": 0.86}, {"member": "in charge +1, 2.0 Å into the amorphous InGaZn₄O₇ from interface 2, amorphous InGaZn₄O₇ over amorphous HfO₂; in charge 0, 0.3 Å into the amorphous HfO₂ from interface 2, amorphous InGaZn₄O₇ over amorphous HfO₂ (started beside O209)", "note": "In HSE06 these atoms have left their sites in the clean stack, by up to 1.9 Å: in charge +2 and +1, Zn45; in charge −1 and −2, O231. The energies and levels of such a charge include that rearrangement. In HSE06's charge +2 the stack has rebonded well beyond the defect, and an atom over 5 Å away has moved by over 1 Å. Its energy and levels include that rearrangement. In HSE06's charge 0 the added atom has pushed one of the stack's own over 2 Å away. The place given is the added atom's, and the trap may lie several Å from it. A cell of twice the area moves HSE06's energy of charge +2 by +0.17 eV, so the values aren't converged to better than that. In HSE06's charge 0, −1 and −2 the atoms that have moved or rebonded reach nearly or right across the cell, so that form may need its own periodic images. ", "HSE06": 1.67, "HISS": 2.11, "TASK": 1.21, "r²SCAN": 0.76}, {"member": "in charge +1, 1.3 Å into the amorphous InGaZn₄O₇ from interface 2, amorphous InGaZn₄O₇ over amorphous HfO₂; in charge 0, 1.0 Å into the amorphous InGaZn₄O₇ from interface 2, amorphous InGaZn₄O₇ over amorphous HfO₂ (started beside O188)", "note": "In HSE06 these two charges are never the lowest together. In HSE06 these atoms have left their sites in the clean stack, by up to 1.6 Å: in charge −2, O120. The energies and levels of such a charge include that rearrangement. In HSE06's charge 0 the added atom has pushed one of the stack's own over 2 Å away. The place given is the added atom's, and the trap may lie several Å from it. In HSE06's charge −1 and −2 the atoms that have moved or rebonded reach nearly or right across the cell, so that form may need its own periodic images. ", "TASK": -0.06}, {"member": "in charge +1, 3.7 Å into the amorphous InGaZn₄O₇ from interface 2, amorphous InGaZn₄O₇ over amorphous HfO₂; in charge 0, 4.0 Å into the amorphous InGaZn₄O₇ from interface 2, amorphous InGaZn₄O₇ over amorphous HfO₂ (started beside O193)", "note": "A cell of twice the area moves HSE06's energy of charge +2 by +0.35 eV and +1 by +0.19 eV, so the values aren't converged to better than that.", "HISS": 1.59, "TASK": 0.59, "r²SCAN": 0.43}]}, {"quantity": "the formation energy of charge +1, in eV, with atoms exchanged with their elements and the Fermi level at the valence edge of amorphous InGaZn₄O₇", "methods_and_checks": ["Plane-wave PAW DFT, with waves that fade out about a cutoff of 510 eV and end at 561, the one k-point (¼, ¼, ¼) and 0.01 eV of Gaussian smearing. The meta-GGA r²SCAN and the screened hybrid HSE06 each relaxed all the atoms, at a fixed lattice. Each cell is a periodic stack of 200 to 350 atoms or so, and a charge's images are corrected for in a model of layered dielectrics. Each charge has the lowest form that a search found near that site with the charge kept at the defect. Where a level lies outside the stack's gap, one of its charges is only metastable, and may lie several eV over a form that gives its carrier to the bands. A layer's band edges are calculated apart, in the same functional on a k-mesh, and lined up by the potential at its inner atoms. They are the bulk material's, and lack a thin layer's confinement, though a monolayer's are those of the lone sheet. A crystal's have r²SCAN's shift from spin–orbit coupling, which nothing else has, and a glass's lie in the tails of its bands. Against 10 measured levels of dangling bonds at Si and SiC under SiO₂, HSE06 was 0.58 eV off on average (28% of the gap). That failed our check, as it did no better between like cases than predicting no change. On Si its +1/0 levels were on average 0.31 eV too low (28%), and its 0/−1 levels 0.13 eV too high (12%). On SiC those of a C adatom over a second-layer C, which may not be the measured centre, were 2.01 eV too high (62%). Against 46 measured levels of main-group defects in bulk crystals, placed in the middle of such stacks' channels, HSE06 gave a value for 43, and was 0.13 eV off on average (7% of the gap). That missed our marks, but beat predicting no change between like cases. Against 24 measured levels of transition metals placed likewise, HSE06 was 0.18 eV off on average (13% of the gap). That passed our check. Against 9 measured levels in insulators, which are less surely assigned, HSE06 gave a value for 7, and was 0.54 eV off on average (8% of the insulator's calculated gap), mostly too low. That missed our marks, but beat predicting no change between like cases. Against 36 measured valence offsets at insulators, HSE06 was 0.73 eV off on average (36% of their size), mostly too low. That missed our marks, but beat predicting no change between like cases. HSE06's isotropic hyperfine couplings were a median of 22% from 9 measured ones. That missed our marks, but beat predicting no change between like cases."], "members": [{"member": "6.0 Å into the amorphous HfO₂ from interface 1, amorphous InGaZn₄O₇ under amorphous HfO₂ (started beside O72)", "note": "Its own record counts from the other face of amorphous InGaZn₄O₇, whose edge differs by +0.03 eV in HSE06. In HSE06 these atoms have left their sites in the clean stack, by up to 1.6 Å: in charge −1 and −2, O77. The energies and levels of such a charge include that rearrangement. In charge +1 the atoms ended in different forms in HSE06 and r²SCAN, so part of their difference is one of structure. In HSE06's charge +2 two separate pairs of anions have bonded to each other (O77–O210 and O184–O264). A neutral interstitial makes one such peroxide, and the second takes the two holes. A level that makes it may be the stack's own, and the search reaches it beside only some defects. In HSE06's charge +2, 0, −1 and −2 the added atom has displaced one of the stack's own, which leaves O77 as the interstitial. A cell of twice the area moves HSE06's energy of charge −1 by +0.30 eV, so the values aren't converged to better than that. In HSE06's charge −2 the atoms that have moved or rebonded reach nearly or right across the cell, so that form may need its own periodic images. ", "HSE06": 0.09, "HISS": -0.36, "r²SCAN": 0.76}, {"member": "0.3 Å into the amorphous HfO₂ from interface 2, amorphous InGaZn₄O₇ over amorphous HfO₂ (started beside O257)", "note": "In HSE06's charge −1 the added atom has displaced one of the stack's own, which leaves O126 as the interstitial. In HSE06's charge −2 the added atom has pushed one of the stack's own over 2 Å away. The place given is the added atom's, and the trap may lie several Å from it. A cell of twice the area moves HSE06's energy of charge −2 by +0.18 eV, so the values aren't converged to better than that.", "HSE06": -0.98, "HISS": -1.4, "r²SCAN": -0.23}, {"member": "0.3 Å into the amorphous HfO₂ from interface 2, amorphous InGaZn₄O₇ over amorphous HfO₂ (started beside O108)", "note": "In charge −1 the atoms ended in different forms in HSE06 and r²SCAN, so part of their difference is one of structure. In HSE06's charge −1 and −2 the added atom has displaced one of the stack's own, which leaves O257 as the interstitial. ", "HSE06": -0.98, "HISS": -1.41, "r²SCAN": -0.23}, {"member": "0.3 Å into the amorphous HfO₂ from interface 2, amorphous InGaZn₄O₇ over amorphous HfO₂ (started beside O249)", "note": "A cell of twice the area moves HSE06's energy of charge −2 by +0.15 eV, so the values aren't converged to better than that.", "HSE06": -0.98, "HISS": -1.41, "r²SCAN": -0.23}, {"member": "1.3 Å into the amorphous InGaZn₄O₇ from interface 2, amorphous InGaZn₄O₇ over amorphous HfO₂ (started beside O188)", "note": "In HSE06 these atoms have left their sites in the clean stack, by up to 1.6 Å: in charge −2, O120. The energies and levels of such a charge include that rearrangement. In HSE06's charge 0 the added atom has pushed one of the stack's own over 2 Å away. The place given is the added atom's, and the trap may lie several Å from it. In HSE06's charge −1 and −2 the atoms that have moved or rebonded reach nearly or right across the cell, so that form may need its own periodic images. ", "HSE06": 0.1}, {"member": "2.0 Å into the amorphous InGaZn₄O₇ from interface 2, amorphous InGaZn₄O₇ over amorphous HfO₂ (started beside O209)", "note": "In HSE06 these atoms have left their sites in the clean stack, by up to 1.9 Å: in charge +2 and +1, Zn45; in charge −1 and −2, O231. The energies and levels of such a charge include that rearrangement. In HSE06's charge +2 the stack has rebonded well beyond the defect, and an atom over 5 Å away has moved by over 1 Å. Its energy and levels include that rearrangement. In HSE06's charge 0 the added atom has pushed one of the stack's own over 2 Å away. The place given is the added atom's, and the trap may lie several Å from it. A cell of twice the area moves HSE06's energy of charge +2 by +0.17 eV, so the values aren't converged to better than that. In HSE06's charge 0, −1 and −2 the atoms that have moved or rebonded reach nearly or right across the cell, so that form may need its own periodic images. ", "HISS": -1.29, "r²SCAN": -0.06}, {"member": "3.7 Å into the amorphous InGaZn₄O₇ from interface 2, amorphous InGaZn₄O₇ over amorphous HfO₂ (started beside O193)", "note": "A cell of twice the area moves HSE06's energy of charge +2 by +0.35 eV and +1 by +0.19 eV, so the values aren't converged to better than that.", "HSE06": -0.18, "HISS": -0.66, "r²SCAN": 0.54}]}, {"quantity": "the level +1/−2, in eV over the valence edge of amorphous InGaZn₄O₇", "methods_and_checks": ["Plane-wave PAW DFT, with waves that fade out about a cutoff of 510 eV and end at 561, the one k-point (¼, ¼, ¼) and 0.01 eV of Gaussian smearing. The meta-GGA r²SCAN and the screened hybrid HSE06 each relaxed all the atoms, at a fixed lattice. Each cell is a periodic stack of 200 to 350 atoms or so, and a charge's images are corrected for in a model of layered dielectrics. Each charge has the lowest form that a search found near that site with the charge kept at the defect. Where a level lies outside the stack's gap, one of its charges is only metastable, and may lie several eV over a form that gives its carrier to the bands. A layer's band edges are calculated apart, in the same functional on a k-mesh, and lined up by the potential at its inner atoms. They are the bulk material's, and lack a thin layer's confinement, though a monolayer's are those of the lone sheet. A crystal's have r²SCAN's shift from spin–orbit coupling, which nothing else has, and a glass's lie in the tails of its bands. Against 10 measured levels of dangling bonds at Si and SiC under SiO₂, HSE06 was 0.58 eV off on average (28% of the gap). That failed our check, as it did no better between like cases than predicting no change. On Si its +1/0 levels were on average 0.31 eV too low (28%), and its 0/−1 levels 0.13 eV too high (12%). On SiC those of a C adatom over a second-layer C, which may not be the measured centre, were 2.01 eV too high (62%). Against 46 measured levels of main-group defects in bulk crystals, placed in the middle of such stacks' channels, HSE06 gave a value for 43, and was 0.13 eV off on average (7% of the gap). That missed our marks, but beat predicting no change between like cases. Against 24 measured levels of transition metals placed likewise, HSE06 was 0.18 eV off on average (13% of the gap). That passed our check. Against 9 measured levels in insulators, which are less surely assigned, HSE06 gave a value for 7, and was 0.54 eV off on average (8% of the insulator's calculated gap), mostly too low. That missed our marks, but beat predicting no change between like cases. Against 36 measured valence offsets at insulators, HSE06 was 0.73 eV off on average (36% of their size), mostly too low. That missed our marks, but beat predicting no change between like cases. HSE06's isotropic hyperfine couplings were a median of 22% from 9 measured ones. That missed our marks, but beat predicting no change between like cases."], "members": [{"member": "in charge +1, 0.3 Å into the amorphous HfO₂ from interface 2, amorphous InGaZn₄O₇ over amorphous HfO₂; in charge −2, 0.2 Å into the amorphous HfO₂ from interface 2, amorphous InGaZn₄O₇ over amorphous HfO₂ (started beside O257)", "note": "In HSE06's charge −1 the added atom has displaced one of the stack's own, which leaves O126 as the interstitial. In HSE06's charge −2 the added atom has pushed one of the stack's own over 2 Å away. The place given is the added atom's, and the trap may lie several Å from it. A cell of twice the area moves HSE06's energy of charge −2 by +0.18 eV, so the values aren't converged to better than that.", "HSE06": 1.74, "HISS": 2.18, "TASK": 0.78, "r²SCAN": 0.78}, {"member": "in charge +1, 0.3 Å into the amorphous HfO₂ from interface 2, amorphous InGaZn₄O₇ over amorphous HfO₂; in charge −2, 0.7 Å into the amorphous InGaZn₄O₇ from interface 2, amorphous InGaZn₄O₇ over amorphous HfO₂ (started beside O249)", "note": "A cell of twice the area moves HSE06's energy of charge −2 by +0.15 eV, so the values aren't converged to better than that.", "HISS": 2.2, "TASK": 0.8, "r²SCAN": 0.79}, {"member": "in charge +1, 0.3 Å into the amorphous HfO₂ from interface 2, amorphous InGaZn₄O₇ over amorphous HfO₂; in charge −2, 2.7 Å into the amorphous InGaZn₄O₇ from interface 2, amorphous InGaZn₄O₇ over amorphous HfO₂ (started beside O108)", "note": "In charge −1 the atoms ended in different forms in HSE06 and r²SCAN, so part of their difference is one of structure. In HSE06's charge −1 and −2 the added atom has displaced one of the stack's own, which leaves O257 as the interstitial. ", "HSE06": 1.95, "HISS": 2.39, "r²SCAN": 1.0}]}]}